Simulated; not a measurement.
{"formula": "MgRh3B", "space_group": "Imm2", "property": "plasma frequency and Fermi velocity", "method": {"name": "r²SCAN", "program": "The DFT code and BoltzTraP2 26.3.1", "known_error": "In our tests on 28 metals, its plasma frequencies missed the measured ones by 13% in the median and were mostly too high, most of all in the magnets Fe and FeSn, at 1.7 and 2.6 times the measured."}, "notes": ["BoltzTraP2 interpolated the bands from 485 irreducible k-points. The sums over the Fermi surface are at 300 K, without spin–orbit coupling. The plasma frequency is Drude's, unscreened. All electrons are taken to have one mean free path λ, which isn't calculated. Correlations that make electrons heavier are left out.", "These are the figures of the magnetic order that is given, and can change much with that order."], "caution": "The crystal's structure or ground state is in some doubt; see the notes after the results.", "structure": {"cell": {"a": 2.815, "b": 5.434, "c": 8.617}, "sites": [["Mg", "2a", 0, 0, 0], ["Rh", "2a", 0, 0, 0.4548], ["Rh", "4d", 0, 0.2592, 0.7285], ["B", "2b", 0, 0.5, 0.1487]], "relaxed_in": "r²SCAN", "starting_structure": "a calculated one from the Alexandria database"}, "values": {"plasma_frequency_eV": 4.88, "rms_fermi_velocity_1e5_m_per_s": 4.01, "resistivity_times_mean_free_path_1e-16_ohm_m2": 9.87, "lowest_plasma_frequency_eV": 3.21, "highest_plasma_frequency_eV": 6.05, "resistivity_times_mean_free_path_along_best_axis_1e-16_ohm_m2": 6.69, "resistivity_times_mean_free_path_along_worst_axis_1e-16_ohm_m2": 17.2, "spin_polarisation_of_current_percent": 1}, "ground_state": {"method": "r²SCAN", "program": "dft", "energy_above_hull_meV_per_atom": 72, "magnetic_order": "ferromagnetic"}, "notes_on_the_results": {"notes": ["The plasma frequency is 6.05 eV along a, 4.95 along b and 3.21 along c, with a root mean square of 4.88.", "The resistivity times λ is 6.69 × 10⁻¹⁶ Ω m² along a, 10.4 along b and 17.2 along c, with a harmonic mean of 9.87.", "The mean plasma frequency is 3.47 eV for the majority spin and 3.43 eV for the minority spin, which add in squares. In these sums the two spins have 0.36 and 0.39 states per eV and atom, with root-mean-square velocities of 4.12 and 3.90 × 10⁵ m/s. With one relaxation time, the current's spin polarisation is 1%, in favour of the majority spin.", "The remaining notes are on the crystal's structure and ground state.", "DFT often gives a metal weak moments that the real one lacks, so this one's may not be real."]}, "run_times": {"this_property": ["r²SCAN single point with band energies, 3 runs (5 atoms, 1,296 k-points, spin-polarised): from 17 s (bands at 192 k-points) to 28 s (bands at 485 k-points) on 16 vCPUs (Intel Xeon), summing to 68 s.", "BoltzTraP2, band interpolation and Boltzmann transport, 2 runs (5 atoms, 10 bands): 17 s (192 irreducible k-points) and 18 s (485 irreducible k-points) on 4 vCPUs (AMD EPYC).", "Together these used 20 vCPU-minutes."]}}